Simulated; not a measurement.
{"formula": "TaFeRhAl", "space_group": "F-43m", "property": "relaxed structure and formation energy", "method": {"name": "r²SCAN", "program": "dft", "known_error": "On magnetic metals in our tests, it missed measured formation enthalpies by 0.08 eV per atom and volumes by 2% on average. Its competing phases and elements may have used any of our builds. Put on one zero, their energies agreed within 0.13 meV per atom in nine of ten, but about one magnetic run in fifty ended in another state."}, "notes": ["A learned potential took the relaxation's first steps, and DFT finished it. No distortion of lower symmetry was looked for, except any that an order of spins or orbitals brings, so the crystal may be unstable against one.", "The values with spin–orbit coupling rest on a further run, with no atom moved and the spins started along c. All the others leave it out.", "The hull is built from a list of measured and predicted phases of these elements, in the same method. Most of those were relaxed by a learned potential and then loosely by DFT, which in a few left the potential's cell as it was.", "In our tests the cohesive energies of 22 transition metals missed by 0.4 eV per atom on average, and a compound carries its elements' errors in proportion.", "The states at the Fermi level are averaged over about 0.1 eV.", "Our list of phases has no other structure of this formula, so none was compared.", "r²SCAN puts the magnetic metals Cr, Fe and Co too low in energy beside many of their compounds, so one that has been made can seem unstable, most of all where that element is among its competing phases. In our tests, the formation energies of CoSb, Co₂P, Zr₂Co, HfCo₂, FeGe, FeSi and Cr₃Si lay about 0.1 to 0.2 eV per atom above measured ones, but those of Pt's alloys with Cr or Fe (CrPt₃, FePt, FePt₃ and Fe₃Pt) lay about as far below.", "r²SCAN can give a metal moments that are too large, or that the real one lacks, and can choose the wrong order."], "caution": "Some of these results are doubtful; see the notes after them.", "values": {"formation_energy_eV_per_atom": -0.558, "energy_above_hull_meV_per_atom": 71, "cohesive_energy_eV_per_atom": 5.97, "band_gap_eV": 0.0, "states_at_fermi_level_per_eV_per_atom": 0.32, "unenhanced_sommerfeld_coefficient_mJ_per_K2_per_mol_of_atoms": 0.76, "density_g_per_cm3": 10.81, "volume_Å3_per_atom": 14.08, "magnetic_order": "antiferromagnetic", "kind_of_order_is_decided_in_this_method": true, "net_moment_μB_per_formula_unit": 0.0, "formation_energy_with_spin_orbit_eV_per_atom": -0.56, "band_gap_with_spin_orbit_eV": 0.0, "states_at_fermi_level_with_spin_orbit_per_eV_per_atom": 0.33, "dimensions_of_bonding": 3, "is_polar": false, "nearest_neighbours_Å": {"Fe–Al": 2.63, "Ta–Fe": 2.63, "Ta–Rh": 2.63}, "neighbours": {"Ta": "4 Fe at 2.63 Å, 4 Rh at 2.63 Å and 6 Al at 3.04 Å", "Fe": "4 Al at 2.63 Å, 4 Ta at 2.63 Å and 6 Rh at 3.04 Å", "Rh": "4 Ta at 2.63 Å, 4 Al at 2.63 Å and 6 Fe at 3.04 Å", "Al": "4 Fe at 2.63 Å, 4 Rh at 2.63 Å and 6 Ta at 3.04 Å"}, "lowest_mixture_of_other_formulas": [{"formula": "RhAl", "space_group": "Pm-3m", "share_of_atoms": 0.5, "formation_energy_eV_per_atom": -1.167, "structure_is_from": "the Materials Project"}, {"formula": "Ta7Fe6", "space_group": "R-3m", "share_of_atoms": 0.25, "formation_energy_eV_per_atom": -0.089, "structure_is_from": "the Materials Project"}, {"formula": "Ta6Fe7", "space_group": "R-3m", "share_of_atoms": 0.25, "formation_energy_eV_per_atom": -0.094, "structure_is_from": "the Materials Project"}], "energy_above_that_mixture_meV_per_atom": 71}, "structure": {"cell": {"a": 6.084}, "sites": [["Ta", "4a", 0, 0, 0], ["Fe", "4c", 0.25, 0.25, 0.25], ["Rh", "4d", 0.75, 0.75, 0.75], ["Al", "4b", 0.5, 0.5, 0.5]], "relaxed_in": "r²SCAN", "before_relaxation": {"source": "a calculated one from the Open Quantum Materials Database", "space_group": "F-43m", "cell": {"a": 6.097}, "sites": [["Ta", "4a", 0, 0, 0], ["Fe", "4c", 0.25, 0.25, 0.25], ["Rh", "4d", 0.75, 0.75, 0.75], ["Al", "4b", 0.5, 0.5, 0.5]]}}, "notes_on_the_results": {"notes": ["The formation energy is relative to bcc Ta, ferromagnetic bcc Fe, fcc Rh and fcc Al.", "In its magnetic order, a distortion strains the crystal by up to 0.2%, which is averaged out in the structure that is given."]}, "run_times": {"relaxation_and_ground_state": ["The learned potential PET-OMat, first guess at the structure, which DFT may not use (4 atoms): 14 s on 4 vCPUs (AMD EPYC).", "r²SCAN single point, 11 runs: from 3 s (4 atoms, 9×9×9 k-mesh, light settings) to 86 s (8 atoms, 768 k-points, spin-polarised) on 4 vCPUs, summing to 4.7 min.", "r²SCAN single point (16 atoms, 256 k-points, spin-polarised, light settings): 17 s on 16 vCPUs (Intel Xeon).", "r²SCAN relaxation, 2 runs (4 atoms, 9×9×9 k-mesh, spin-polarised): 8 s (4 steps) and 26 s (6 steps) on 4 vCPUs.", "r²SCAN relaxation, 6 runs (spin-polarised): from 10 s (4 atoms, 16×16×16 k-mesh, 4 steps) to 24 s (8 atoms, 768 k-points, 4 steps) on 16 vCPUs, summing to 1.7 min.", "r²SCAN single point, 2 runs (4 atoms, spin-polarised, light settings): 28 s (864 k-points) and 30 s (9×9×9 k-mesh) on 4 vCPUs (Intel Xeon).", "r²SCAN single point with band energies (8 atoms, 768 k-points, bands at 193 k-points, spin-polarised): 32 s on 16 vCPUs (Intel Xeon).", "r²SCAN single point with density of states (8 atoms, 245 k-points, 1,960-point k-mesh for the density of states, spin-polarised): 18 s on 16 vCPUs (Intel Xeon).", "r²SCAN+SOC single point with density of states (8 atoms, 245 k-points, 1,960-point k-mesh for the density of states): 22 s on 16 vCPUs (AMD EPYC).", "Together these used 77 vCPU-minutes."]}}